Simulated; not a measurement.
{"formula": "LaPt2", "space_group": "Cmcm", "property": "relaxed structure and formation energy", "method": {"name": "r²SCAN", "program": "our DFT code", "known_error": "On alloys and other crystals with few anions or none in our tests, it missed measured formation enthalpies by 0.05 eV per atom and volumes by 1.5% on average. Its competing phases and elements may have used any of our builds. Put on one zero, their energies agreed within 0.13 meV per atom in nine of ten, but about one magnetic run in fifty ended in another state."}, "notes": ["A learned potential took the relaxation's first steps, and DFT finished it. No distortion of lower symmetry was looked for, except any that an order of spins or orbitals brings, so the crystal may be unstable against one.", "The values with spin–orbit coupling rest on a further run, with no atom moved. All the others leave it out. In our tests on six compounds, our DFT code and VASP differed by 0.01 eV per atom on average in the coupling's effect on the formation energy.", "The hull is built from a list of measured and predicted phases of these elements, in the same method. Most of those were relaxed by a learned potential and then loosely by DFT, which in a few left the potential's cell as it was.", "In our tests the cohesive energies of 22 transition metals missed by 0.4 eV per atom on average, and a compound carries its elements' errors in proportion.", "The states at the Fermi level are averaged over about 0.1 eV.", "A label such as Pt1 counts that element's sites, in the structure's order.", "The formation energy is relative to double hcp La and fcc Pt."], "structure": {"cell": {"a": 4.351, "b": 10.122, "c": 5.775}, "sites": [["La", "4c", 0, 0.3094, 0.25], ["Pt", "4a", 0, 0, 0], ["Pt", "4c", 0, 0.5973, 0.25]], "relaxed_in": "r²SCAN", "before_relaxation": {"source": "a calculated one from the Alexandria database", "space_group": "Cmcm", "cell": {"a": 4.38, "b": 10.132, "c": 5.808}, "sites": [["La", "4c", 0, 0.3094, 0.25], ["Pt", "4a", 0, 0, 0], ["Pt", "4c", 0, 0.5981, 0.25]]}}, "values": {"formation_energy_eV_per_atom": -1.139, "energy_above_hull_meV_per_atom": 29, "cohesive_energy_eV_per_atom": 6.24, "band_gap_eV": 0.0, "states_at_fermi_level_per_eV_per_atom": 0.41, "unenhanced_sommerfeld_coefficient_mJ_per_K2_per_mol_of_atoms": 0.95, "density_g_per_cm3": 13.82, "volume_Å3_per_atom": 21.2, "magnetic_order": "none", "formation_energy_with_spin_orbit_eV_per_atom": -1.098, "band_gap_with_spin_orbit_eV": 0.0, "states_at_fermi_level_with_spin_orbit_per_eV_per_atom": 0.42, "dimensions_of_bonding": 3, "is_polar": false, "nearest_neighbours_Å": {"Pt–Pt": 2.79, "La–Pt": 2.91}, "neighbours": {"La": "11 Pt at 2.91 to 3.45 Å and 4 La at 3.81 Å", "Pt1": "6 Pt (4 at 2.79 and 2 at 2.89 Å) and 6 La (4 at 3.25 and 2 at 3.45 Å)", "Pt2": "4 Pt at 2.79 Å and 5 La (1 at 2.91, 2 at 3.04 and 2 at 3.06 Å)"}, "lowest_mixture_of_other_formulas": [{"formula": "La7Pt16", "space_group": "I-42m", "share_of_atoms": 0.767, "formation_energy_eV_per_atom": -1.148, "structure_is_by_analogy": true}, {"formula": "La3Pt4", "space_group": "R-3", "share_of_atoms": 0.233, "formation_energy_eV_per_atom": -1.23, "structure_is_from": "the Materials Project"}], "energy_above_that_mixture_meV_per_atom": 29}, "measured": ["Measured on LaPt2 (Fd-3m): Sommerfeld coefficient 0.39 mJ/(K²·mol of atoms) (low-temperature heat capacity).", "Measured on LaPt2 (Fd-3m): band gap 0 eV (a metal, no gap).", "Measured on LaPt2 (Fd-3m): volume 19.58 Å³/atom (diffraction).", "Measured on LaPt2 (Fd-3m): volume 19.43 Å³/atom (diffraction)."], "notes_on_the_results": {"notes": ["Another structure of this formula, a measured one (COD 1523578) in space group Fd-3m, lies 19 meV per atom below the crystal. That structure has a formation energy of −1.157 eV per atom and 19.9 Å³ per atom, and is listed with 6 atoms in its primitive cell. On its own mesh of k-points, that structure's gap is zero in r²SCAN.", "No lower state came from starting with parallel spins."]}, "run_times": {"relaxation_and_ground_state": ["The learned potential PET-MAD, first guess at the structure, which DFT may not use (6 atoms): 9 s on 4 vCPUs (AMD EPYC).", "Our DFT code, r²SCAN single point, 5 runs (6 atoms): from 11 s (240 k-points, light settings) to 25 s (672 k-points) on 4 vCPUs (Intel Xeon), summing to 93 s.", "Our DFT code, r²SCAN relaxation (6 atoms, 300 k-points, 6 steps): 28 s on 4 vCPUs (Intel Xeon).", "Our DFT code, r²SCAN single point with band energies (6 atoms, 384 k-points, bands at 302 k-points): 17 s on 16 vCPUs (Intel Xeon).", "Our DFT code, r²SCAN single point with density of states (6 atoms, 162 k-points, 1,296-point k-mesh for the density of states): 21 s on 4 vCPUs (Intel Xeon).", "Our DFT code, r²SCAN+SOC single point with density of states (6 atoms, 162 k-points, 1,296-point k-mesh for the density of states): 27 s on 16 vCPUs (Intel Xeon).", "Together these used 22 vCPU-minutes."]}}